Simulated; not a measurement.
{"series": "ZrO2 with 4 X on cation sites and 2 anion vacancies, in a cell of 32 formula units, with the dopants in quasi-random arrangement 3, stress-free", "what_changes": "the element X", "about": "These values are gathered from the members' own records, and the series may have further members that aren't given here. A pair of members is compared in the methods that have both. The methods disagree on it if two put it in opposite orders, each by more than any stated margin, and it's otherwise too close to tell if one is within that margin. Signs are counted likewise. A percentage is null where the mean size is within the margin. Agreement between methods doesn't show that they're right.", "quantities": [{"quantity": "the monoclinic (P2₁/c) phase's energy over the polar phase's, in meV per formula unit", "methods_and_checks": ["DFT, from structures that the learned potential PET-MAD proposed. Each semilocal functional has its own relaxations, and any other method is a single point on those of r²SCAN+rVV10. The nearest checks against measurements follow, for r²SCAN+rVV10. The tetragonal phase's energy over the monoclinic's at 0 K, against the heats of that change in hot HfO2 and ZrO2: 28% too high on 2 values (mark 30%); the change is 98% off. This missed our marks. Whether the dopants with which one lab found a high remanent polarisation (Y, La, Sr, Ba, Nd, Sm and Er) favour polar over monoclinic HfO2, at 6.25%, more than those with a low one (Al, Ga, In, Mg, Co and Ni): 42 of 42 pairs go the right way. This met our marks. The order within either group wasn't tested. Which way HfO2's phases move with more Y, Sr, Ba, Mg or Ce, against experiment: 5 of 6 go the right way. This met our marks. The wrong one is Mg's."], "members": [{"member": "Al", "note": "No value, as the polar phase relaxed to a structure nearer to the tetragonal phase."}, {"member": "Y", "r²SCAN+rVV10": -12.4, "r²SCAN": -29.0, "PBEsol": -32.0, "LDA": -17.1, "HSE06": -43.8}, {"member": "La", "note": "Its own record lists a doubt. Of two searches for the stress-free monoclinic phase, before any neutral vacancy was added, the less distorted cell was kept, which lay 19% of the way to another phase or variant. The other, at 39%, was 2 meV per formula unit lower in r²SCAN+rVV10.", "r²SCAN+rVV10": -7.0, "r²SCAN": -17.3, "PBEsol": -17.7, "LDA": -7.5, "HSE06": -24.0}], "agreement": {"margin": 2.0, "all methods": {"on_each_member's_sign": {"agree": 2, "disagree": 0}, "on_each_pair's_order": {"agree": 1, "disagree": 0}}, "r²SCAN against r²SCAN+rVV10": {"on_each_member's_sign": {"agree": 2, "disagree": 0}, "on_each_pair's_order": {"agree": 1, "disagree": 0}, "mean_difference": -13.5, "mean_absolute_difference_as_percent_of_the_mean_size": 138.7, "mean_absolute_difference_in_changes_between_members_as_percent_of_their_mean_size": 116.7}, "PBEsol against r²SCAN+rVV10": {"on_each_member's_sign": {"agree": 2, "disagree": 0}, "on_each_pair's_order": {"agree": 1, "disagree": 0}, "mean_difference": -15.2, "mean_absolute_difference_as_percent_of_the_mean_size": 156.2, "mean_absolute_difference_in_changes_between_members_as_percent_of_their_mean_size": 164.8}, "LDA against r²SCAN+rVV10": {"on_each_member's_sign": {"agree": 2, "disagree": 0}, "on_each_pair's_order": {"agree": 1, "disagree": 0}, "mean_difference": -2.6, "mean_absolute_difference_as_percent_of_the_mean_size": 26.8, "mean_absolute_difference_in_changes_between_members_as_percent_of_their_mean_size": 77.8}, "HSE06 against r²SCAN+rVV10": {"on_each_member's_sign": {"agree": 2, "disagree": 0}, "on_each_pair's_order": {"agree": 1, "disagree": 0}, "mean_difference": -24.2, "mean_absolute_difference_as_percent_of_the_mean_size": 249.5, "mean_absolute_difference_in_changes_between_members_as_percent_of_their_mean_size": 266.7}}}, {"quantity": "the tetragonal (P4₂/nmc) phase's energy over the polar phase's, in meV per formula unit", "methods_and_checks": ["DFT, from structures that the learned potential PET-MAD proposed. Each semilocal functional has its own relaxations, and any other method is a single point on those of r²SCAN+rVV10. The nearest checks against measurements follow, for r²SCAN+rVV10. The tetragonal phase's energy over the monoclinic's at 0 K, against the heats of that change in hot HfO2 and ZrO2: 28% too high on 2 values (mark 30%); the change is 98% off. This missed our marks. Whether the dopants with which one lab found a high remanent polarisation (Y, La, Sr, Ba, Nd, Sm and Er) favour polar over monoclinic HfO2, at 6.25%, more than those with a low one (Al, Ga, In, Mg, Co and Ni): 42 of 42 pairs go the right way. This met our marks. The order within either group wasn't tested. Which way HfO2's phases move with more Y, Sr, Ba, Mg or Ce, against experiment: 5 of 6 go the right way. This met our marks. The wrong one is Mg's."], "members": [{"member": "Al", "note": "No value, as the polar phase relaxed to a structure nearer to the tetragonal phase."}, {"member": "Y", "r²SCAN+rVV10": -42.6, "r²SCAN": -35.0, "PBEsol": -40.4, "LDA": -61.8, "HSE06": -35.4}, {"member": "La", "note": "Its own record lists a doubt. The cell that is listed as tetragonal is so only on average. It has distorted with the cell's own period, and only 19% of the Hf and Zr that could have eight bonds keep them. An undistorted tetragonal phase would lie higher.", "r²SCAN+rVV10": -64.1, "r²SCAN": -58.5, "PBEsol": -61.2, "LDA": -75.6, "HSE06": -60.8}], "agreement": {"margin": 2.0, "all methods": {"on_each_member's_sign": {"agree": 2, "disagree": 0}, "on_each_pair's_order": {"agree": 1, "disagree": 0}}, "r²SCAN against r²SCAN+rVV10": {"on_each_member's_sign": {"agree": 2, "disagree": 0}, "on_each_pair's_order": {"agree": 1, "disagree": 0}, "mean_difference": 6.6, "mean_absolute_difference_as_percent_of_the_mean_size": 12.4, "mean_absolute_difference_in_changes_between_members_as_percent_of_their_mean_size": 9.3}, "PBEsol against r²SCAN+rVV10": {"on_each_member's_sign": {"agree": 2, "disagree": 0}, "on_each_pair's_order": {"agree": 1, "disagree": 0}, "mean_difference": 2.55, "mean_absolute_difference_as_percent_of_the_mean_size": 4.8, "mean_absolute_difference_in_changes_between_members_as_percent_of_their_mean_size": 3.3}, "LDA against r²SCAN+rVV10": {"on_each_member's_sign": {"agree": 2, "disagree": 0}, "on_each_pair's_order": {"agree": 1, "disagree": 0}, "mean_difference": -15.3, "mean_absolute_difference_as_percent_of_the_mean_size": 28.8, "mean_absolute_difference_in_changes_between_members_as_percent_of_their_mean_size": 35.8}, "HSE06 against r²SCAN+rVV10": {"on_each_member's_sign": {"agree": 2, "disagree": 0}, "on_each_pair's_order": {"agree": 1, "disagree": 0}, "mean_difference": 5.25, "mean_absolute_difference_as_percent_of_the_mean_size": 9.8, "mean_absolute_difference_in_changes_between_members_as_percent_of_their_mean_size": 18.1}}}, {"quantity": "the polar phase's gap, in eV", "methods_and_checks": ["DFT, from structures that the learned potential PET-MAD proposed. Each semilocal functional has its own relaxations, and any other method is a single point on those of r²SCAN+rVV10. The gap counts a defect's level. The nearest checks against measurements follow. The HSE06 gap, against a film of Hf0.5Zr0.5O2: 6% too high on 1 value (mark 10%). This met our marks."], "members": [{"member": "Al", "note": "No value, as the polar phase relaxed to a structure nearer to the tetragonal phase."}, {"member": "Y", "r²SCAN+rVV10": 4.02, "r²SCAN": 4.05, "PBEsol": 3.56, "LDA": 3.54, "HSE06": 5.09}, {"member": "La", "r²SCAN+rVV10": 4.1, "r²SCAN": 4.13, "PBEsol": 3.62, "LDA": 3.61, "HSE06": 5.19}], "agreement": {"margin": 0.03, "all methods": {"on_each_member's_sign": {"agree": 2, "disagree": 0}, "on_each_pair's_order": {"agree": 1, "disagree": 0}}, "r²SCAN against r²SCAN+rVV10": {"on_each_member's_sign": {"agree": 2, "disagree": 0}, "on_each_pair's_order": {"agree": 1, "disagree": 0}, "mean_difference": 0.03, "mean_absolute_difference_as_percent_of_the_mean_size": 0.7, "mean_absolute_difference_in_changes_between_members_as_percent_of_their_mean_size": 0.0}, "PBEsol against r²SCAN+rVV10": {"on_each_member's_sign": {"agree": 2, "disagree": 0}, "on_each_pair's_order": {"agree": 1, "disagree": 0}, "mean_difference": -0.47, "mean_absolute_difference_as_percent_of_the_mean_size": 11.6, "mean_absolute_difference_in_changes_between_members_as_percent_of_their_mean_size": 25.0}, "LDA against r²SCAN+rVV10": {"on_each_member's_sign": {"agree": 2, "disagree": 0}, "on_each_pair's_order": {"agree": 1, "disagree": 0}, "mean_difference": -0.485, "mean_absolute_difference_as_percent_of_the_mean_size": 11.9, "mean_absolute_difference_in_changes_between_members_as_percent_of_their_mean_size": 12.5}, "HSE06 against r²SCAN+rVV10": {"on_each_member's_sign": {"agree": 2, "disagree": 0}, "on_each_pair's_order": {"agree": 1, "disagree": 0}, "mean_difference": 1.08, "mean_absolute_difference_as_percent_of_the_mean_size": 26.6, "mean_absolute_difference_in_changes_between_members_as_percent_of_their_mean_size": 25.0}}}]}